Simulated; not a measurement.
{"formula": "BiRuSbO6", "space_group": "P-31c", "property": "refractive index and optical absorption", "method": {"name": "r²SCAN by independent particles, moved to HSE06's gap, without excitons, local fields, phonons or spin–orbit coupling", "program": "dft", "known_error": "In our test on PbTe, whose gap spin–orbit coupling nearly closes, this method falsely made it a solar cell of 28% efficiency."}, "notes": ["Spin–orbit coupling, which is left out, may change the gap and this spectrum.", "The onsets share the error of HSE06's gap. In our one test on a magnet of a 4d or 5d metal HSE06's gap was about 2 eV wider than the measured one, and in 44 magnetic insulators of 3d metals it missed by 0.7 eV on average.", "Coordinates of k are in the reciprocal axes of the conventional cell.", "The remaining notes are on the crystal's structure and ground state.", "The ground state's two gaps alone don't show whether spin–orbit coupling has inverted the bands.", "With spin–orbit coupling a gap in r²SCAN is usually too narrow, unless the bands are inverted, so it needn't be nearer the real one than the gap without.", "The magnetic orders were compared without spin–orbit coupling, which is strong on Ru, and can change which is lowest.", "r²SCAN can choose the wrong magnetic order, or give one to a crystal that really has none."], "caution": "Some of these results are doubtful; see the notes after them.", "structure": {"cell": {"a": 5.279, "c": 9.874}, "sites": [["Bi", "2b", 0, 0, 0], ["Ru", "2c", "1/3", "2/3", 0.25], ["Sb", "2d", "2/3", "1/3", 0.25], ["O", "12i", 0.0002, 0.3682, 0.1401]], "relaxed_in": "r²SCAN", "starting_structure": "a calculated one from the Alexandria database"}, "values": {"refractive_index_at_long_wavelengths": 2.6, "electronic_permittivity": 6.75, "refractive_index_at_589_nm": 2.29, "refractive_index_at_589_nm_by_polarisation": {"across c": 2.34, "along c": 2.56}, "birefringence_at_long_wavelengths": 0.362, "birefringence_at_589_nm": 0.219, "abbe_number": null, "onset_of_direct_absorption_at_1_per_μm_eV": 1.77, "onset_above_band_gap_eV": 0.03, "onset_of_direct_absorption_at_10_per_μm_eV": 1.79, "direct_absorption_at_589_nm_per_μm": 25, "efficiency_of_an_ideal_solar_cell_0.5_μm_thick_by_direct_absorption_percent": 27.1}, "ground_state": {"method": "r²SCAN", "program": "dft", "energy_above_hull_meV_per_atom": 69, "magnetic_order": "antiferromagnetic"}, "notes_on_the_results": {"notes": ["Spin–orbit coupling takes much of r²SCAN's gap, so this spectrum, which lacks it, may be far from the real one.", "Every transition is moved up by 1.52 eV, which makes the least direct gap 1.77 eV, as in HSE06. The band gap in HSE06 is 1.75 eV, and without phonons nothing is absorbed between the two.", "The transition across r²SCAN's least direct gap, at a point near k = (0.66, −0.33, 0.05), is weak: its Kane energy 2|p|²/m is 0.06 eV, as a mean over polarisations (0.09 across c and 0.00 along c). No transition at that point up to 3.0 eV higher has a mean Kane energy of 1 eV. But absorption is strong just above that gap, so the transition across the least direct gap doesn't describe the edge.", "Some polarisation reaches 1 per μm at 1.77 eV, and at 1.99 eV all of them do, a spread of 0.22 eV. By axis, it is first reached at 1.77 eV across c and 1.99 eV along c.", "Up to 9 eV, the mean ε₂, smoothed, has peaks of 8.0 at 1.9 eV, 3.9 at 3.3 eV, 3.2 at 4.7 eV and 7.5 at 7.8 eV.", "Light of 589 nm lies above the direct gap, so the index there is the real part of a complex one, which we haven't tested and which can change fast with the wavelength. The mean index doesn't rise from 656 nm to 486, where it is 3.19 and 2.25, so it has no Abbe number.", "Sunlight (AM1.5G) offers 21.1 mA/cm² above the band gap of 1.75 eV, of which a film 500 nm thick on a mirror, with no reflection at its front, absorbs 20.3. With only the radiative loss of a perfect absorber with that gap, a film's efficiency would be 27.1%. That is as uncertain as the absorption near the edge.", "The shift exceeds the gap that it corrects, so the strength of the absorption near the edge is uncertain. Where that absorption is strong, the index is uncertain too, even at long wavelengths. In a magnet one shift for all transitions is crude, and those within an ion's own shell, which colour many such crystals, are missing. With Bi, spin–orbit coupling could lower the edge by anything from almost nothing to about 1.2 eV, depending on which states form it. If p, d or f levels of Bi and Sb form a band edge, spin–orbit coupling mixes them, which can brighten a weak or forbidden transition, though not one that parity forbids, and can shrink the spread between polarisations.", "HSE06 can hold up moments and open a false gap in a compound of a 4d or 5d metal that is really a metal, as many ruthenates and molybdates are.", "The remaining notes are on the crystal's structure and ground state.", "Without a U, the gap in r²SCAN of a compound with moments on an open d shell can be several times too narrow."]}, "run_times": {"this_property": ["HSE06 single point with band energies, 2 runs (18 atoms, 48 k-points, spin-polarised): 95 s (bands at 1 k-point) and 1.9 min (bands at 5 k-points) on 16 vCPUs (AMD EPYC).", "r²SCAN single point with independent-particle optics, 2 runs (18 atoms, 196 k-points, spin-polarised): 37 s (1 k-point for the optics, 31 empty bands) and 14 min (63 empty bands) on 16 vCPUs (AMD EPYC).", "Together these used 4.8 vCPU-hours."]}}